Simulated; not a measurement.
{"formula": "Ba5Si8O21", "space_group": "C2/c", "property": "barrier to an ion's migration", "of": {"ion": "Ba", "charge": 2, "mechanism": "vacancy", "path": "the easiest"}, "method": {"name": "r²SCAN in a supercell, on paths from nudged elastic bands in the learned potential PET-MAD", "program": "The DFT code, with UPET 0.3.1 and ASE 3.30 for the paths", "known_error": "For doubly charged ions in crystals without moments we have compared only four barriers with measurements, which plain r²SCAN missed by 0.1 to 0.3 eV, three of them too low."}, "notes": ["The barrier is the least energy, above the lowest form of one isolated vacancy, at which the hops that were found join into an endless path. The energy to make the vacancy, its binding to other defects, and zero-point motion are left out.", "The supercell has 136 atoms and repeats every 9.4 Å, with the crystal's lattice held. The vacancy is made by removing Ba²⁺, against a uniform background charge, so no polaron goes with it.", "The potential's own figures come from structures that the learned potential PET-MAD relaxed and DFT didn't. The potential was trained on r²SCAN, and has no notion of charge.", "The limiting hop is that of DFT's path, and needn't be the one that sets the potential's own barrier.", "An element's sites are numbered in the order in which the structure lists them.", "The search follows a limited number of forms and hops, and can miss a lower path.", "Fixed settings of the search for hops, unless a run says otherwise: BFGS relaxes the defect's forms to 0.015 eV/Å or for 150 steps, whichever comes first. Each hop is first relaxed halfway along, in up to 5 of the roomiest ways past the atoms in between. Only hops that may bear on a barrier, and a few more, get a band, by one of those ways. Another way gets one only if its middle lies below that band's top, so a lower way can be missed. A band starts with 5 to 9 images between its ends, and has springs of 1 eV/Å² and the improved tangent. FIRE moves it to 0.3 eV/Å or for 25 steps, and then, with its top image climbing and looser limits for the others, to 0.04 eV/Å or for 80 steps. A band that passes a resting place is split there. A top image that hasn't settled is then moved on its own, by BFGS. A hop is given up if its ends relax to other places, if over 0.12 eV/Å is left on its top image, or if an atom jumps over 2.2 Å between images. In a larger cell BFGS relaxes each form and saddle to 0.01 eV/Å or for 110 steps, with a saddle kept from moving along its unstable mode, or along its band if none is found. It counts as lost there if its fastest atom's distance to one of its 4 nearest neighbours changes by over 0.3 Å. Any band still running 120 minutes into the search is stopped, and so is any relaxation at 180 minutes.", "Fixed settings of the denser bands in PET-MAD: up to 12 hops that still have no saddle, and may decide the easiest path or the barrier that was asked for, get such bands from two starts, and keep the lower. Those have 7 to 35 images between their ends, whatever number the run has set, and springs of 5 eV/Å². FIRE moves them whole for up to 250 steps, and only then do their top images climb, by BFGS. They are given up 220 minutes into the search, and in this potential the search's other two limits on time are 180 minutes longer than usual.", "Fixed settings of DFT's correction of a hop: it takes up to 10 quasi-Newton steps, which start from the potential's force constants and move no atom over 0.2 Å. They end once the next is predicted to change the energy by under 0.02 eV, or 0.06 after the last that is allowed, and that change is added. A saddle whose first forces reach 0.15 eV/Å (rms) is also tested by a step off it, if any step is left.", "The remaining notes are on the crystal's structure and ground state.", "The gap in r²SCAN is typically 20 to 30% too narrow, by our tests."], "caution": "Some of these results are doubtful; see the notes after them.", "values": {"barrier_eV": 1.46, "path_crosses_the_crystal": "along b", "hops_calculated_in_DFT": [{"between": "Ba1 and Ba2", "length_Å": 4.49, "saddle_above_the_lowest_form_eV": 1.31}, {"between": "Ba2 and Ba3", "length_Å": 4.4, "saddle_above_the_lowest_form_eV": 1.42}, {"between": "Ba2 and Ba3", "length_Å": 4.38, "saddle_above_the_lowest_form_eV": 1.46}, {"between": "Ba1 and Ba2", "length_Å": 4.57, "saddle_above_the_lowest_form_eV": 1.46}, {"between": "Ba3 and Ba3", "length_Å": 4.2, "saddle_above_the_lowest_form_eV": 1.47}], "energy_above_the_lowest_form_eV": {"the form that turned up along a path": 0.0, "Ba1": 0.02, "Ba2": 0.09}, "neighbours_of_the_moving_ion": {"at_the_limiting_saddle": "3 O at 2.41 to 2.80 Å, 3 more O at 2.84 to 3.40 Å and 4 Si at 3.41 to 3.84 Å", "nearest_other_atom_there": "Ba at 3.88 Å", "nearest_O_there_had_they_not_moved": "1.91 to 3.17 Å", "nearest_O_when_it_is_on_its_lattice_site": "8 at 2.64 to 3.07 Å"}, "by_the_learned_potential_alone": {"barrier_without_size_correction_eV": 1.42, "energies_along_the_limiting_hop_without_size_correction_eV": [0.12, 0.25, 0.38, 0.55, 1.12, 1.33, 1.41, 0.83, 0.46, 0.42, 0.24], "limiting_hop_bows_by_Å": 0.9}}, "structure": {"cell": {"a": 32.902, "b": 4.706, "c": 13.919, "beta": 98.02}, "sites": [["Ba", "4a", 0, 0, 0], ["Ba", "8f", 0.1119, 0.4835, 0.4445], ["Ba", "8f", 0.2181, 0.02, 0.8836], ["Si", "8f", 0.0494, 0.0774, 0.777], ["Si", "8f", 0.0714, 0.4271, 0.1608], ["Si", "8f", 0.1651, 0.4393, 0.209], ["Si", "8f", 0.193, 0.0592, 0.6012], ["O", "4e", 0, 0.9452, 0.25], ["O", "8f", 0.0435, 0.5032, 0.0624], ["O", "8f", 0.0627, 0.4083, 0.7598], ["O", "8f", 0.0649, 0.0086, 0.3859], ["O", "8f", 0.0676, 0.0921, 0.1896], ["O", "8f", 0.1194, 0.4802, 0.1466], ["O", "8f", 0.1599, -0.0234, 0.0062], ["O", "8f", 0.1677, 0.5139, 0.3204], ["O", "8f", 0.18, 0.1109, 0.1971], ["O", "8f", 0.1957, 0.3882, 0.6458], ["O", "8f", 0.2388, -0.0089, 0.581]], "relaxed_in": "r²SCAN", "starting_structure": "a measured one from the Crystallography Open Database"}, "ground_state": {"method": "r²SCAN", "program": "dft", "energy_above_hull_meV_per_atom": 4, "magnetic_order": "none"}, "notes_on_the_results": {"notes": ["In PET-MAD the perfect supercell is slightly unstable: relaxed from small random shifts, its atoms end up to 0.37 Å from their sites, and its energy falls by 0.7 meV per atom, or 0.10 eV in all. The hops are those of the distorted supercell, with one of each kind standing for the rest.", "As the potential relaxes it in this supercell, without DFT, the vacancy can rest in several forms. The lowest turned up only along one of the paths, and is at Ba2. Another, which is 0.08 eV higher, is at Ba1. Another, which is 0.11 eV higher, is at Ba2. Another, which is 0.22 eV higher, is at Ba3.", "The potential, which knows no charge, moves atoms of another element by over 0.7 Å, so DFT also started the charged vacancy without that move. The two starts ended differently for 2 of the 2 forms that were tested. At its last step, settled or not, the lowest such cell that started without the move lay 0.08 eV above the lowest form in r²SCAN.", "The barrier isn't corrected for the strain between the defect and its periodic copies, which is often worth 0.1 eV. The potential's correction, from a cell of 272 atoms (16.8 Å), wasn't applied, since not every form and saddle could be followed into that cell. With the larger cell's energies, the potential's own barrier would go from 1.42 to 1.49 eV. No elastic band was run there, and its forms and saddles were only relaxed again, so one of them may have turned into another.", "On the potential's vacancy and saddle, r²SCAN found forces of 0.07 eV/Å (rms). Relaxing them in r²SCAN moved atoms by up to 0.05 Å. That took 1 step for the vacancy and 1 step for the saddle.", "Of 11 candidate hops, the potential has a finished band for 9. With no correction for the cell's size, it has the limiting hop's top at 1.41 eV. The lowest hops that this calculation left to the potential are one from Ba3 to Ba3, of 4.41 Å, with its top at 2.04 eV; one from Ba2 to Ba2, of 4.71 Å along b, at 2.04 eV; one from Ba3 to Ba3, of 5.09 Å, at 2.55 eV. Those with no finished band include one from Ba3 to Ba3, of 4.71 Å along b, whose roughly relaxed middle lies at 2.82 eV.", "By the potential alone, on structures that it relaxed and with its size corrections, joining hops into one network in the ab plane takes 0.06 eV more than its own easiest path.", "Joining hops into one network in all three directions takes 2.57 eV, by a calculation that rests partly on structures which only the potential relaxed.", "In the supercell the potential has 1.38 eV for the saddle that limits its own easiest path, and on the same structures, with no atom moved, a second potential, PET-OMat, has 1.33 eV."]}, "run_times": {"this_property": ["The learned potential PET-MAD, relaxations and nudged elastic bands for a vacancy's hops, then single points of the smaller cell in PET-OMat (135 atoms, at least 9 paths, minima and saddles relaxed again with 271 atoms): 54 min on 16 vCPUs (AMD EPYC).", "The learned potential PET-MAD, finite-difference Hessian to precondition DFT's steps, 10 runs (135 atoms): 3.6 to 4.4 min each on 4 vCPUs (AMD EPYC), summing to 40 min.", "r²SCAN single point, 29 runs (135 atoms, 1 k-point, charged cell): 16 to 23 s each on 16 vCPUs (AMD EPYC), summing to 9.1 min.", "Together these used 20 vCPU-hours."]}}